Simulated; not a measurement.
{"material": "amorphous SiO₂/largely crystalline HfO₂ with an oxide layer of 50% Dy and 50% Sr", "family": "dipole layers between amorphous silica and largely crystalline hafnia", "design": {"dopant": "Dy", "codopant": "Sr", "share": 50}, "added_cations_1e14_per_cm2": {"Dy": 3.63, "Sr": 3.63}, "method": "Learned potentials made this structure. NEP89 quenched the two films, and PET-MAD relaxed them, and then, with every mass set to 25 u, melted the middle of the stack at 5000 K, held it at 3200 K for 4.5 ps, cooled it to 1400 K in 9 ps and then to 100 K, and relaxed it. r²SCAN in our DFT code at 500 eV (PAW, Γ point, dipole correction) then relaxed it for up to 12 steps, towards 0.12 eV/Å. Atoms tagged 0 stayed where the potentials put them, and those tagged 2 moved as one body. The undoped stacks' and crystalline oxides' values were calculated beforehand in our DFT code, with the same PAW files. A threshold shift is the vacuum step of a blank, which is the same stack with a layer of HfO₂, less this stack's. The learned potential is poor for open 4f shells, so it melted Y in place of Dy, and only the DFT relaxation tells the two apart. There Dy is trivalent, with its 4f electrons held in the core, so their levels are left out of the gap.", "check_against_measurements": "This method missed its check: for six elements, differences between mean shifts were 0.32 V off, where 0.25 was allowed and predicting no change gives 0.44. That supports a large change's direction, and not its size. The other quantities are unchecked. Measured with Dy alone, in other stacks: about −0.25 V from a 1 nm cap, of which an unknown share reached the interface (Van Elshocht et al., Journal of Vacuum Science and Technology B 27, 209, 2009). Measured with Sr alone, in other stacks: the most negative of five caps of unknown dose (Kirsch et al., Applied Physics Letters, 2008), whose shifts were 0.25 to 0.6 V in size (Sivasubramani et al., VLSI Symposium 2007).", "limits": "There is no silicon channel, gate metal or fixed charge, and the layer was put at the interface by hand. The potentials have no explicit long-range electrostatics. PET-MAD's energies favour large dipoles more than r²SCAN's do, so it probably exaggerates differences between layers. The slab's free faces can set its gap. The melt's height is fixed by an assumed volume for each oxide, which the added thickness mostly repeats.", "note": "This is one small glass. Its step scatters from glass to glass by 0.6 to 1.2 V, depending on the layer, so only the mean of many is a prediction. A state's shares are as our DFT code divides it among the atoms, and another division would give other shares.", "caution": "Some of these results are doubtful; see the notes after them.", "zero_of_the_shifts": "The blank only adds HfO₂ to HfO₂, which should shift nothing, yet its vacuum step lies 0.26 ± 0.05 V from that of the stack with no layer, for an unknown cause. So the zero of these shifts is unsure by about that much, and those from the blank were mostly more negative than the measured ones.", "threshold_shift_of_all_cells_V": {"mean": -0.905, "standard_error": 0.085, "cells": 127, "mean_from_the_stack_with_no_layer": -0.65}, "r2SCAN": {"vacuum_step_hafnia_less_silica_eV": -0.922, "slab_gap_eV": 4.222, "highest_filled_state_shares": {"O": 0.92, "Si": 0.0, "Hf": 0.02, "Sr": 0.03, "Dy": 0.02}, "lowest_empty_state_shares": {"O": 0.39, "Si": 0.0, "Hf": 0.61, "Sr": 0.0, "Dy": 0.0}, "threshold_shift_V": -0.571, "largest_force_left_eV_per_angstrom": 0.064, "dopants": {"Dy": {"effective_coordination_number": 5.3, "oxygen_bond_angstrom": 2.295, "share_of_its_oxygens_on_Si": 0.35, "share_of_its_oxygens_on_Hf": 0.59}, "Sr": {"effective_coordination_number": 5.41, "oxygen_bond_angstrom": 2.527, "share_of_its_oxygens_on_Si": 0.53, "share_of_its_oxygens_on_Hf": 0.53}}, "Si_O_Si_bridges": 42, "oxygens_on_one_Si": 12, "O_O_bonds": 0}, "HSE06_on_that_structure": {"vacuum_step_hafnia_less_silica_eV": -1.049, "slab_gap_eV": 5.212}, "structure_from_the_learned_potentials": {"cell_angstrom": [10.5, 10.5, 29.0], "elements": "O Si Si O O Si Si O O Si O O Si O O O O O Si O O O O O O O O O Si O O Si O O O Si Si O O O Si O O O Si O O Si O O Si Si Si O Si O O O O Si O O Si Si Si O Si Si O O O O Hf Hf O Hf Hf O O O Hf Hf O O O O O O O O O O Hf O O O Hf Hf Hf O O O O O O Hf O Hf O O O O O O O O O Hf Hf Hf O O O Hf O O O Hf O O Hf Hf Hf O O Hf O O Hf O O Hf O Hf O O Sr Sr O O O O Dy O Dy O O Sr Dy Sr O Dy", "tags": "100010111110100100110000101010101110111100001000010111000110101000100110121112112212122212122221121221112221121211222221211111121211212222111122111111111111111111", "positions_angstrom": [[10.134, 0.017, 9.932], [2.773, 7.508, 6.006], [5.548, 6.995, 6.81], [3.584, 1.217, 7.751], [3.093, 2.389, 9.807], [3.217, 6.475, 8.517], [0.116, 5.098, 10.456], [3.138, 3.163, 12.238], [2.117, 0.085, 10.101], [8.416, 7.396, 15.205], [8.506, 2.358, 9.273], [2.497, 7.604, 7.606], [2.162, 2.974, 10.968], [8.548, 8.969, 5.848], [0.393, 4.509, 6.585], [2.195, 8.199, 12.171], [6.854, 7.806, 7.322], [10.115, 5.268, 8.948], [3.321, 0.869, 9.31], [4.568, 6.128, 15.354], [9.142, 8.653, 8.419], [6.147, 5.694, 6.049], [2.276, 0.732, 5.619], [8.913, 0.657, 7.386], [1.522, 4.341, 10.47], [10.33, 0.14, 5.241], [0.898, 2.03, 11.305], [8.212, 4.478, 7.292], [0.777, 0.438, 11.011], [4.796, 1.503, 5.469], [9.447, 4.282, 11.218], [2.027, 4.667, 6.539], [2.934, 6.78, 10.07], [6.043, 0.12, 11.949], [5.783, 2.192, 10.039], [0.05, 9.358, 8.839], [5.736, 3.754, 9.576], [8.954, 8.76, 14.558], [4.574, 10.472, 9.799], [3.81, 5.48, 13.018], [6.69, 4.342, 6.75], [7.545, 0.778, 5.125], [4.416, 7.71, 5.854], [2.776, 3.269, 6.129], [5.94, 0.59, 10.441], [5.593, 3.934, 7.892], [2.401, 5.958, 5.571], [9.656, 5.201, 7.401], [9.346, 6.672, 6.79], [8.046, 2.431, 12.024], [8.824, 0.057, 5.854], [4.412, 4.206, 12.173], [1.695, 7.514, 10.84], [0.889, 8.294, 9.689], [1.202, 10.078, 5.946], [2.55, 5.073, 8.027], [4.798, 6.534, 8.171], [0.476, 6.44, 11.312], [4.672, 4.52, 10.571], [6.364, 1.635, 5.882], [7.159, 4.318, 10.154], [6.475, 1.238, 7.464], [8.284, 3.214, 10.649], [3.366, 1.736, 6.236], [7.773, 1.135, 8.448], [0.888, 9.844, 7.537], [3.45, 5.158, 14.623], [8.456, 7.984, 7.114], [6.737, 3.186, 5.637], [5.648, 3.57, 12.985], [7.253, 0.112, 9.595], [1.851, 8.677, 5.353], [2.824, 0.78, 17.443], [4.575, 2.239, 23.449], [7.074, 7.448, 16.185], [8.14, 3.721, 19.686], [9.868, 6.113, 18.034], [2.824, 1.091, 23.873], [10.002, 1.928, 16.909], [4.776, 5.394, 17.858], [2.822, 10.156, 22.346], [6.327, 10.155, 22.344], [0.733, 4.553, 17.831], [4.574, 3.492, 21.867], [6.254, 10.039, 20.235], [6.327, 8.782, 23.814], [9.825, 8.781, 23.825], [8.085, 8.744, 21.862], [9.626, 6.761, 16.156], [2.822, 6.343, 23.874], [8.084, 9.912, 18.096], [4.575, 0.767, 22.058], [9.822, 4.901, 22.35], [8.074, 6.02, 22.054], [6.325, 1.09, 23.872], [0.994, 10.298, 18.2], [7.799, 8.711, 19.714], [4.574, 7.49, 23.446], [4.607, 5.798, 19.735], [1.066, 8.744, 21.862], [8.077, 3.494, 21.865], [9.783, 9.777, 20.156], [3.357, 7.395, 19.516], [7.826, 2.167, 18.428], [1.073, 0.771, 22.057], [2.821, 4.903, 22.352], [4.573, 6.017, 22.059], [1.169, 3.606, 19.618], [6.398, 4.724, 20.209], [6.326, 3.532, 23.82], [2.838, 4.752, 20.204], [8.076, 0.77, 22.054], [2.232, 2.381, 18.403], [7.282, 1.525, 15.486], [1.073, 3.492, 21.87], [2.82, 8.783, 23.814], [6.324, 6.342, 23.873], [8.076, 2.237, 23.448], [6.324, 4.904, 22.349], [6.172, 5.687, 16.513], [4.575, 8.742, 21.862], [4.142, 9.595, 17.811], [0.869, 7.414, 18.449], [4.552, 9.014, 19.721], [3.386, 0.493, 13.414], [4.544, 1.362, 16.594], [9.862, 4.801, 20.093], [8.076, 7.49, 23.445], [8.734, 7.117, 19.231], [9.82, 3.529, 23.824], [9.604, 0.804, 18.505], [1.732, 10.456, 14.148], [1.071, 7.49, 23.447], [10.049, 2.272, 19.785], [9.821, 6.338, 23.875], [9.824, 10.152, 22.348], [9.824, 1.086, 23.875], [1.072, 6.018, 22.059], [1.115, 8.918, 19.689], [5.988, 7.531, 19.525], [2.784, 9.988, 20.221], [8.263, 2.927, 16.477], [2.824, 3.532, 23.825], [1.073, 2.237, 23.452], [2.108, 8.786, 14.99], [5.746, 10.05, 14.687], [7.979, 0.182, 13.405], [2.823, 7.339, 16.91], [0.46, 10.361, 12.502], [1.841, 1.23, 15.715], [3.436, 3.588, 15.029], [8.125, 4.719, 17.797], [1.109, 3.419, 15.966], [6.798, 4.148, 15.494], [7.894, 4.216, 13.54], [9.524, 3.651, 14.998], [8.179, 6.302, 14.001], [0.542, 7.212, 13.834], [6.209, 10.354, 16.672], [4.511, 8.881, 12.988], [1.955, 5.621, 15.093], [4.841, 1.814, 14.454]]}, "structure_after_r2SCAN": {"cell_angstrom": [10.5, 10.5, 29.0], "elements": "O Si Si O O Si Si O O Si O O Si O O O O O Si O O O O O O O O O Si O O Si O O O Si Si O O O Si O O O Si O O Si O O Si Si Si O Si O O O O Si O O Si Si Si O Si Si O O O O Hf Hf O Hf Hf O O O Hf Hf O O O O O O O O O O Hf O O O Hf Hf Hf O O O O O O Hf O Hf O O O O O O O O O Hf Hf Hf O O O Hf O O O Hf O O Hf Hf Hf O O Hf O O Hf O O Hf O Hf O O Sr Sr O O O O Dy O Dy O O Sr Dy Sr O Dy", "tags": "100010111110100100110000101010101110111100001000010111000110101000100110121112112212122212122221121221112221121211222221211111121211212222111122111111111111111111", "positions_angstrom": [[10.119, 0.058, 9.866], [2.773, 7.508, 6.006], [5.548, 6.995, 6.81], [3.584, 1.217, 7.751], [3.011, 2.42, 9.732], [3.217, 6.475, 8.517], [0.1, 5.138, 10.463], [3.171, 3.16, 12.151], [2.094, 0.109, 10.096], [8.267, 7.595, 14.99], [8.494, 2.392, 9.227], [2.497, 7.604, 7.606], [2.13, 2.989, 10.933], [8.548, 8.969, 5.848], [0.393, 4.509, 6.585], [2.186, 8.265, 12.138], [6.854, 7.806, 7.322], [10.115, 5.268, 8.948], [3.294, 0.89, 9.302], [4.466, 6.347, 15.062], [9.142, 8.653, 8.419], [6.147, 5.694, 6.049], [2.276, 0.732, 5.619], [8.913, 0.657, 7.386], [1.498, 4.376, 10.499], [10.33, 0.14, 5.241], [0.866, 2.055, 11.294], [8.212, 4.478, 7.292], [0.739, 0.468, 10.966], [4.796, 1.503, 5.469], [9.408, 4.336, 11.196], [2.027, 4.667, 6.539], [2.921, 6.787, 10.062], [5.969, 0.256, 11.952], [5.733, 2.241, 10.015], [0.05, 9.358, 8.839], [5.716, 3.791, 9.547], [8.882, 8.939, 14.386], [4.553, 10.505, 9.789], [3.66, 5.583, 12.791], [6.69, 4.342, 6.75], [7.545, 0.778, 5.125], [4.416, 7.71, 5.854], [2.776, 3.269, 6.129], [5.902, 0.654, 10.429], [5.593, 3.934, 7.892], [2.401, 5.958, 5.571], [9.656, 5.201, 7.401], [9.346, 6.672, 6.79], [7.995, 2.487, 11.952], [8.824, 0.057, 5.854], [4.347, 4.312, 12.038], [1.7, 7.537, 10.833], [0.89, 8.307, 9.682], [1.202, 10.078, 5.946], [2.55, 5.073, 8.027], [4.798, 6.534, 8.171], [0.458, 6.485, 11.297], [4.613, 4.596, 10.44], [6.364, 1.635, 5.882], [7.137, 4.364, 10.119], [6.475, 1.238, 7.464], [8.266, 3.257, 10.593], [3.366, 1.736, 6.236], [7.773, 1.135, 8.448], [0.888, 9.844, 7.537], [3.34, 5.325, 14.412], [8.456, 7.984, 7.114], [6.737, 3.186, 5.637], [5.612, 3.744, 12.832], [7.231, 0.152, 9.615], [1.851, 8.677, 5.353], [2.704, 0.998, 17.21], [4.432, 2.494, 23.127], [6.939, 7.672, 15.974], [7.995, 3.922, 19.389], [9.734, 6.321, 17.799], [2.681, 1.346, 23.551], [9.868, 2.132, 16.604], [4.614, 5.632, 17.562], [2.679, 10.412, 22.024], [6.185, 10.41, 22.022], [0.597, 4.768, 17.553], [4.432, 3.747, 21.545], [6.11, 10.29, 19.9], [6.184, 9.038, 23.492], [9.682, 9.037, 23.503], [7.943, 8.999, 21.54], [9.468, 6.909, 15.911], [2.68, 6.599, 23.552], [7.988, 10.124, 17.792], [4.432, 1.023, 21.736], [9.68, 5.157, 22.028], [7.932, 6.275, 21.732], [6.183, 1.346, 23.55], [0.851, 10.507, 17.894], [7.661, 8.943, 19.409], [4.432, 7.745, 23.124], [4.471, 6.014, 19.439], [0.924, 8.999, 21.54], [7.934, 3.749, 21.543], [9.652, 10.024, 19.854], [3.21, 7.62, 19.251], [7.671, 2.363, 18.128], [0.931, 1.026, 21.735], [2.678, 5.158, 22.03], [4.43, 6.272, 21.737], [1.029, 3.835, 19.326], [6.256, 4.959, 19.895], [6.183, 3.787, 23.498], [2.693, 4.99, 19.886], [7.934, 1.026, 21.732], [2.072, 2.599, 18.136], [7.108, 1.779, 15.247], [0.931, 3.748, 21.548], [2.678, 9.038, 23.492], [6.182, 6.597, 23.551], [7.934, 2.493, 23.126], [6.182, 5.159, 22.027], [6.055, 5.909, 16.257], [4.433, 8.998, 21.54], [4.018, 9.808, 17.521], [0.735, 7.623, 18.166], [4.413, 9.234, 19.42], [3.314, 0.558, 13.264], [4.414, 1.627, 16.397], [9.71, 5.039, 19.784], [7.933, 7.745, 23.123], [8.611, 7.351, 18.981], [9.678, 3.785, 23.502], [9.486, 1.012, 18.203], [1.66, 10.582, 14.016], [0.928, 7.746, 23.125], [9.885, 2.518, 19.465], [9.679, 6.593, 23.552], [9.682, 10.407, 22.026], [9.682, 1.342, 23.553], [0.929, 6.274, 21.736], [0.979, 9.144, 19.38], [5.854, 7.764, 19.2], [2.646, 10.243, 19.891], [8.131, 3.161, 16.215], [2.682, 3.788, 23.503], [0.931, 2.492, 23.13], [1.994, 8.955, 14.922], [5.643, 10.227, 14.599], [7.93, 0.368, 13.337], [2.734, 7.476, 16.706], [0.365, 10.366, 12.422], [1.734, 1.439, 15.49], [3.358, 3.768, 14.83], [7.979, 4.938, 17.536], [0.985, 3.61, 15.724], [6.688, 4.38, 15.254], [7.79, 4.43, 13.317], [9.409, 3.88, 14.739], [7.979, 6.54, 13.767], [0.408, 7.404, 13.736], [6.064, 10.647, 16.555], [4.499, 8.952, 12.971], [1.848, 5.786, 14.884], [4.768, 1.956, 14.236]]}, "notes_on_the_results": {"known_limit": "Where our DFT code holds a lanthanide's 4f shell in the core, it uses pslibrary's PAW files with an added f projector. That projector was set by agreement with VASP, so a repeat in VASP isn't wholly independent. "}, "run_times": ["melt and quench of 2 cells with the learned potential PET-MAD, 64 runs (162 atoms): 2,756 to 5,917 s each on 4 vCPUs (AMD EPYC, Intel Xeon).", "r²SCAN relaxation in our DFT code, 128 runs (162 atoms): 117 to 657 s each on 16 vCPUs (AMD EPYC, Intel Xeon).", "HSE06 single point in our DFT code, 3 runs (162 atoms): 577 to 1,061 s each on 16 vCPUs (AMD EPYC, Intel Xeon)."]}